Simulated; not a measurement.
{"formula": "LiSeH", "space_group": "Ama2", "property": "effective masses", "method": {"name": "r²SCAN without spin–orbit coupling or phonons, as the bare bands' conductivity masses, averaged over each edge's carriers at 300 K", "program": "The DFT code and BoltzTraP2 26.3.1", "known_error": "In our tests against HSE06 with spin–orbit coupling, r²SCAN's mean masses were 8% off for the electrons of 12 semiconductors and 13% off for the holes of nine, which were mostly too light."}, "notes": ["A carrier's mass is the harmonic mean over directions.", "The distance to the next band is the least at one k-point, among the states within 0.1 eV of the edge.", "The remaining notes are on the crystal's structure and ground state.", "The gap in r²SCAN is typically 20 to 30% too narrow, by our tests."], "values": {"electron_mass_mₑ": 0.47, "electron_masses_by_direction_mₑ": {"along b": 0.39, "along c": 0.42, "along a": 0.72}, "electron_density_of_states_mass_mₑ": 0.47, "effective_density_of_conduction_states_at_300_K_per_cm3": 8e+18, "conduction_bottom_at": "Γ", "distance_to_the_next_conduction_band_eV": 0.27, "hole_mass_mₑ": 0.9, "hole_masses_by_direction_mₑ": {"along a": 0.46, "along c": 1.7, "along b": 1.8}, "hole_density_of_states_mass_mₑ": 1.1, "effective_density_of_valence_states_at_300_K_per_cm3": 2.7e+19, "valence_top_at": "Γ", "distance_to_the_next_valence_band_eV": 0.59}, "structure": {"cell": {"a": 6.378, "b": 5.915, "c": 5.836}, "sites": [["Li", "4a", 0, 0, 0], ["H", "4b", 0.25, 0.0678, 0.4433], ["Se", "4b", 0.25, 0.2396, 0.2623]], "relaxed_in": "r²SCAN", "starting_structure": "a calculated one, made by putting other elements into a structure from the Materials Project or the Crystallography Open Database and relaxing it with the learned potential PET-OMat"}, "ground_state": {"method": "r²SCAN", "program": "dft", "energy_above_hull_meV_per_atom": 0, "magnetic_order": "none"}, "run_times": {"this_property": ["r²SCAN single point with band energies, 6 runs (6 atoms, 96 k-points): from 7 s (bands at 93 k-points) to 11 s (bands at 320 k-points) on 4 vCPUs (Intel Xeon), summing to 51 s.", "BoltzTraP2, band interpolation and Boltzmann transport (6 atoms, 3 bands, 581 irreducible k-points): 32 s on 4 vCPUs (AMD EPYC).", "Together these used 5.5 vCPU-minutes."]}}